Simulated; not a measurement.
{"formula": "BaPa2Se5", "space_group": "I4/mcm", "property": "relaxed structure and formation energy", "method": {"name": "r²SCAN+rVV10", "program": "dft", "known_error": "On compounds of Pa to Cm in our tests, with or without rVV10, it missed over 50 measured formation enthalpies by 0.07 to 0.08 eV per atom and 147 volumes by 2.2% on average. Its competing phases and elements may have used any of our builds. Put on one zero, their energies agreed within 0.13 meV per atom in nine of ten, but about one magnetic run in fifty ended in another state."}, "notes": ["A learned potential took the relaxation's first steps, and DFT finished it. No distortion of lower symmetry was looked for, except any that an order of spins or orbitals brings, so the crystal may be unstable against one.", "The values with spin–orbit coupling rest on a further run, with no atom moved and the spins started along c. All the others leave it out. With Pa to Cm we haven't tested the coupling's effect on the formation energy against measurement, and it can differ much between functionals and between programs.", "The hull is built from a list of measured and predicted phases of these elements, in the same method. Most of those were relaxed by a learned potential and then loosely by DFT, which in a few left the potential's cell as it was.", "In our tests the cohesive energies of Th to Cm missed by up to 1 eV per atom.", "The states at the Fermi level are averaged over about 0.1 eV.", "A label such as Se1 counts that element's sites, in the structure's order.", "The formation energy is relative to bcc Ba, tetragonal Pa and trigonal Se.", "Few compounds of Pa have been made, so a missing competing phase is likelier than usual.", "A partly filled 5f shell has several states in r²SCAN, and a calculation can end in one that is up to 0.1 eV per atom above the lowest, with another gap and another ranking of the magnetic orders.", "The moments on protactinium are the spins alone, without the orbital moment, which opposes the spin and is usually as large or larger. The real moments on protactinium, and their order, may be quite different, or they may vanish.", "Protactinium has no stable isotope, so this crystal is radioactive.", "r²SCAN puts the filled 5f levels of protactinium too high and the empty ones too low, which can close a gap, and then makes its magnetic order unreliable.", "r²SCAN+rVV10 can give a metal moments that are too large, or that the real one lacks, and can choose the wrong order."], "caution": "Some of these results are doubtful; see the notes after them.", "structure": {"cell": {"a": 7.83, "c": 14}, "sites": [["Ba", "4a", 0, 0, 0.25], ["Pa", "8h", 0.1556, 0.6556, 0], ["Se", "4c", 0, 0, 0], ["Se", "16l", 0.1488, 0.6488, 0.3673]], "relaxed_in": "r²SCAN+rVV10", "before_relaxation": {"source": "a calculated one from the Open Quantum Materials Database", "space_group": "I4/mcm", "cell": {"a": 7.862, "c": 14.273}, "sites": [["Ba", "4a", 0, 0, 0.25], ["Pa", "8h", 0.1556, 0.6556, 0], ["Se", "4c", 0, 0, 0], ["Se", "16l", 0.148, 0.648, 0.37]]}}, "values": {"formation_energy_eV_per_atom": -1.889, "energy_above_hull_meV_per_atom": 0, "cohesive_energy_eV_per_atom": 5.57, "band_gap_eV": 0.0, "states_at_fermi_level_per_eV_per_atom": 0.42, "unenhanced_sommerfeld_coefficient_mJ_per_K2_per_mol_of_atoms": 0.98, "density_g_per_cm3": 7.69, "volume_Å3_per_atom": 26.82, "magnetic_order": "ferromagnetic", "kind_of_order_is_decided_in_this_method": false, "net_moment_μB_per_formula_unit": 2.0, "formation_energy_with_spin_orbit_eV_per_atom": -1.897, "band_gap_with_spin_orbit_eV": 0.0, "states_at_fermi_level_with_spin_orbit_per_eV_per_atom": 0.73, "dimensions_of_bonding": 3, "is_polar": false, "nearest_neighbours_Å": {"Pa–Se": 2.85, "Ba–Se": 3.41}, "neighbours": {"Ba": "10 Se (8 at 3.41 and 2 at 3.50 Å)", "Pa": "8 Se (2 at 2.85, 2 at 2.96 and 4 at 3.02 Å) and 1 Pa at 3.45 Å", "Se1": "4 Pa at 2.96 Å and 2 Ba at 3.50 Å", "Se2": "3 Pa (1 at 2.85 and 2 at 3.02 Å) and 2 Ba at 3.41 Å"}, "lowest_mixture_of_other_formulas": [{"formula": "Ba5Pa3Se12", "space_group": "P-62m", "share_of_atoms": 0.5, "formation_energy_eV_per_atom": -2.054, "structure_is_by_analogy": true}, {"formula": "PaSe2", "space_group": "Pnma", "share_of_atoms": 0.263, "formation_energy_eV_per_atom": -1.637, "structure_is_by_analogy": true}, {"formula": "Pa7Se12", "space_group": "P-6", "share_of_atoms": 0.237, "formation_energy_eV_per_atom": -1.629, "structure_is_by_analogy": true}], "energy_above_that_mixture_meV_per_atom": -45}, "notes_on_the_results": {"notes": ["Through its 10 Se, Ba shares faces with 8 Pa, edges with 4 Ba, and corners with 2 Ba and 8 Pa. Through its 8 Se, Pa shares faces with 4 Ba and 5 Pa, and corners with 4 Ba and 2 Pa.", "Another structure of this formula, one built by analogy with a form of BaU₂Se₅, in space group P2_1/c, lies 6 meV per atom above the crystal.", "The relaxed crystal is itself among the listed phases, one from OQMD.", "The magnetic order is undecided, since the lowest states are too close to rank with confidence.", "Spin–orbit coupling's change in the states at the Fermi level is so large that it may come from a sharp peak in the density of states, and is then unreliable."]}, "run_times": {"relaxation_and_ground_state": ["The learned potential PET-MAD, first guess at the structure, which DFT may not use (16 atoms): 9 s on 4 vCPUs (AMD EPYC).", "r²SCAN+rVV10 single point, 2 runs (16 atoms): 14 s (5×5×5 k-mesh, light settings) and 37 s (3×3×3 k-mesh, spin-polarised) on 4 vCPUs.", "r²SCAN+rVV10 single point, 15 runs (spin-polarised): from 16 s (16 atoms, 5×5×5 k-mesh, light settings) to 4.4 min (64 atoms, 32 k-points, light settings) on 16 vCPUs, summing to 15 min.", "r²SCAN+rVV10 relaxation, 2 runs (spin-polarised): 64 s (16 atoms, 5×5×5 k-mesh, 6 steps) and 95 s (32 atoms, 60 k-points, 4 steps) on 16 vCPUs (Intel Xeon).", "r²SCAN+rVV10 single point with band energies, 2 runs (16 atoms, 256 k-points, spin-polarised): 55 s (bands at 6 k-points) and 87 s (bands at 70 k-points) on 16 vCPUs (Intel Xeon).", "r²SCAN+rVV10 single point with density of states (16 atoms, 75 k-points, 600-point k-mesh for the density of states, spin-polarised): 34 s on 16 vCPUs (AMD EPYC).", "r²SCAN+rVV10+SOC single point with density of states (16 atoms, 75 k-points, 600-point k-mesh for the density of states): 59 s on 16 vCPUs (AMD EPYC).", "Together these used 5.9 vCPU-hours."]}}